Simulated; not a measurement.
{"formula": "Sr2Ag7Ga", "space_group": "P-4m2", "property": "relaxed structure and formation energy", "method": {"name": "r²SCAN", "program": "dft", "known_error": "On alloys and other crystals with few anions or none in our tests, it missed measured formation enthalpies by 0.05 eV per atom and volumes by 1.5% on average. Its competing phases and elements may have used any of our builds. Put on one zero, their energies agreed within 0.13 meV per atom in nine of ten, but about one magnetic run in fifty ended in another state."}, "notes": ["A learned potential took the relaxation's first steps, and DFT finished it. No distortion of lower symmetry was looked for, except any that an order of spins or orbitals brings, so the crystal may be unstable against one.", "The hull is built from a list of measured and predicted phases of these elements, in the same method. Most of those were relaxed by a learned potential and then loosely by DFT, which in a few left the potential's cell as it was.", "In our tests the cohesive energies of 22 transition metals missed by 0.4 eV per atom on average, and a compound carries its elements' errors in proportion.", "The states at the Fermi level are averaged over about 0.1 eV.", "A label such as Ag1 counts that element's sites, in the structure's order.", "The formation energy is relative to fcc Sr (ferromagnetic in r²SCAN, unlike the real metal; the moments lower that metal by about 8 meV per Sr atom), fcc Ag and α-Ga.", "Our list of phases has no other structure of this formula, so none was compared."], "values": {"formation_energy_eV_per_atom": -0.159, "energy_above_hull_meV_per_atom": 91, "cohesive_energy_eV_per_atom": 2.81, "band_gap_eV": 0.0, "states_at_fermi_level_per_eV_per_atom": 0.36, "unenhanced_sommerfeld_coefficient_mJ_per_K2_per_mol_of_atoms": 0.85, "density_g_per_cm3": 7.22, "volume_Å3_per_atom": 23.01, "magnetic_order": "none", "dimensions_of_bonding": 3, "is_polar": false, "nearest_neighbours_Å": {"Ag–Ag": 2.71, "Ag–Ga": 2.72, "Sr–Ag": 3.36}, "neighbours": {"Sr": "14 Ag at 3.36 to 3.74 Å and 2 Ga at 3.71 Å", "Ag1 and Ag2": "8 Ag at 2.77 to 3.09 Å and 4 Sr at 3.74 Å [distorted cuboctahedron]", "Ag3": "4 Ag at 2.72 Å, 4 Ga at 3.09 Å and 4 Sr at 3.71 Å [distorted cuboctahedron]", "Ag4": "3 Ag (1 at 2.71 and 2 at 2.72 Å), 2 Ga at 2.72 Å and 4 Sr at 3.38 Å", "Ag5": "5 Ag (1 at 2.71 and 4 at 2.77 Å) and 4 Sr at 3.36 Å", "Ga": "8 Ag (4 at 2.72 and 4 at 3.09 Å) and 4 Sr at 3.71 Å [distorted cuboctahedron]"}, "lowest_mixture_of_other_formulas": [{"formula": "SrAg5", "space_group": "P6/mmm", "share_of_atoms": 0.8, "formation_energy_eV_per_atom": -0.181, "structure_is_from": "the Materials Project"}, {"formula": "SrGa2", "space_group": "P6/mmm", "share_of_atoms": 0.15, "formation_energy_eV_per_atom": -0.602, "structure_is_from": "the Materials Project"}, {"formula": "SrAg2", "space_group": "Imma", "share_of_atoms": 0.05, "formation_energy_eV_per_atom": -0.287, "structure_is_from": "the Materials Project"}], "energy_above_that_mixture_meV_per_atom": 91}, "structure": {"cell": {"a": 4.364, "c": 12.084}, "sites": [["Sr", "2g", 0, 0.5, 0.2517], ["Ag", "1a", 0, 0, 0], ["Ag", "1b", 0.5, 0.5, 0], ["Ag", "1c", 0.5, 0.5, 0.5], ["Ag", "2g", 0, 0.5, 0.6343], ["Ag", "2g", 0, 0.5, 0.8582], ["Ga", "1d", 0, 0, 0.5]], "relaxed_in": "r²SCAN", "before_relaxation": {"source": "a calculated one from the Alexandria database", "space_group": "P-4m2", "cell": {"a": 4.45, "c": 12.021}, "sites": [["Sr", "2g", 0, 0.5, 0.2516], ["Ag", "1a", 0, 0, 0], ["Ag", "1b", 0.5, 0.5, 0], ["Ag", "1c", 0.5, 0.5, 0.5], ["Ag", "2g", 0, 0.5, 0.6324], ["Ag", "2g", 0, 0.5, 0.8582], ["Ga", "1d", 0, 0, 0.5]]}}, "notes_on_the_results": {"notes": ["No lower state came from starting with parallel spins."]}, "run_times": {"relaxation_and_ground_state": ["The learned potential PET-MAD, first guess at the structure, which DFT may not use (10 atoms): 14 s on 4 vCPUs (AMD EPYC).", "r²SCAN single point, 5 runs (10 atoms): from 18 s (128 k-points, light settings) to 44 s (384 k-points) on 4 vCPUs (Intel Xeon), summing to 2.4 min.", "r²SCAN relaxation, 3 runs (10 atoms): from 9 s (243 k-points, 7 steps) to 21 s (192 k-points, 10 steps) on 16 vCPUs, summing to 49 s.", "r²SCAN single point with band energies (10 atoms, 196 k-points, bands at 121 k-points): 23 s on 16 vCPUs (Intel Xeon).", "Together these used 30 vCPU-minutes."]}}